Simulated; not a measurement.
{"property": "XPS core-level shifts at a defect", "host": "wurtzite GaN", "formula": "GaN", "space_group": "P6_3mc", "defect": "F on a site of N next to an interstitial H", "symbol": "F_N–H_i(+1)", "charge": 1, "series": ["Core-level shifts of F in wurtzite GaN", "Core-level shifts of the host's atoms around a guest on a site of N next to an interstitial H in wurtzite GaN"], "method": "Every value is calculated by DFT, and not measured, in the plane-wave PAW program VASP 6.6.1. The cell has 156 sites, on a lattice from r²SCAN in our DFT code, with one mean-value k-point, a cutoff of 410 eV, a finer grid for the density than usual and the PAW files F, Ga_d_GW, H and N. The start is the lowest state of this charge in an earlier search of many sites, shapes and spins, in r²SCAN and HSE06. Its relaxation is in the meta-GGA r²SCAN, as a closed shell. That state's bonds, charges and core levels are used to choose at most three atoms, within 5.5 Å of the defect. On that structure, r²SCAN, the screened hybrid HSE06 and the GGA PBEsol give each one's binding energy as the difference of two total energies (ΔSCF), without and with a whole core hole. Its electron leaves the cell, the valence electrons relax, and the atoms and the other core electrons are held. The hole has no spin, and there is no spin–orbit coupling. Such an energy holds a constant of the PAW file, so only its shift is given, from a reference in the same supercell. Our own code aligns each cell with the perfect one by its far atoms' core levels, and takes out the potential of a charged defect's images, as Kumagai and Oba's point charges (Phys. Rev. B 89, 195205) in the crystal's calculated static permittivity. Bader charges are from critic2, with the smooth valence density summed in the whole density's basins, so they can differ from all-electron ones. The warm-ups start from neutral atoms' density, which in a charged cell draws a harmless warning from VASP's mixer (BRMIX).", "definitions": "A positive shift is to a higher binding energy. It's that between two peaks of one sample, with one Fermi level, in the limit of few defects. A defect that moves the Fermi level also moves all the peaks together, which isn't counted. A charged defect's own potential is counted, with no screening by free carriers or by a nearby defect of the other sign. The initial-state part is from the Kohn–Sham core level in the ground state, and the screening part is the rest, which is negative where the electrons screen the hole better than at the reference. The final state is the one that an SCF with a closed shell reached, and there are no satellites, widths or intensities. Few atoms lie beside a dilute defect, so a shift doesn't show that its peak could be seen. A small v is a vacancy.", "lab_check": "This method missed its lab check, whose mark was a mean miss of 25%. On 36 shifts of a host's atom with one or two known bonds changed, r²SCAN's mean miss was 0.63 eV, or 56% of the measured shifts' mean size (59% in HSE06 and 52% in PBEsol). Of the 34 that were measured at 0.3 eV or more, it gave 33 the right sign and 1 almost no shift, but it gave the smaller shift of Si–H in silicon the wrong sign. All are lines of O, C, Si, Ge or As, so no metal's line was checked, and none was measured at a lone defect in a bulk crystal. They are of the same bond at a surface, at an interface or in a film, where its strain, screening and charge differ. Our shift was too large in 13 of the 14 where our defect was charged (mostly O–H), and too small in 15 of the 22 where it was neutral. On 6 shifts between two forms of a guest, mostly in heavily doped or implanted samples, r²SCAN's mean miss was 2.55 eV (89%), with every sign right. Most of that miss is from two shifts in SiO₂ between forms of opposite charge, which it made about 2.5 times too large.", "known_error": "In our tests in r²SCAN, a cell about twice as large moved 35 shifts at 16 charged defects by a mean 0.02 eV (1.5% of their mean size) and at most 0.08, and 12 shifts at 6 neutral ones by a mean 0.04 eV (6%) and at most 0.15, at a deep defect in silicon. A cutoff of 600 eV with harder PAW files for the light elements moved 20 shifts by a mean 0.01 eV (0.7%). Like atoms' core levels in the perfect cells differ by up to 0.04 eV, and mostly by under 0.01, so a shift of under 0.1 eV means little. Searching 61 defects again, with three times the random moves, found a lower state at 7 of their 183 stable charges (4%).", "notes": ["H has no core level."], "lines": [{"line": "F 1s", "atom": "F1", "which": "the defect's own F", "neighbours_in_r²SCAN": "2 Ga at 1.93 to 1.94 Å", "Bader_charge_in_r²SCAN_e": -0.82, "against": "the line of F_N(+2) in the same crystal", "shift_eV": {"r²SCAN": -1.15, "HSE06": -1.19, "PBEsol": -1.07}, "agreement_between_methods": "The three methods agree on the sign. They span 0.12 eV, or 11% of their mean size.", "parts_in_r²SCAN_eV": {"initial_state": -1.57, "screening": 0.42}, "alignment_and_images_included_in_r²SCAN_eV": -0.32, "reference_sites_in_r²SCAN": [{"neighbours": "4 Ga at 2.19 to 2.28 Å", "Bader_charge_e": -0.83}]}, {"line": "Ga 2p", "atom": "Ga5", "which": "the Ga whose bonds the defect changes most, or one of several such, which is on or near a site of its own, 1.9 Å from the nearest part of the defect", "neighbours_in_r²SCAN": "3 N at 1.89 to 1.91 Å and 1 F at 1.93 Å", "Bader_charge_in_r²SCAN_e": 1.66, "against": "the line of Ga in the perfect crystal", "shift_eV": {"r²SCAN": 1.01, "HSE06": 1.04, "PBEsol": 0.95}, "agreement_between_methods": "The three methods agree on the sign. They span 0.09 eV, or 9% of their mean size.", "parts_in_r²SCAN_eV": {"initial_state": 0.9, "screening": 0.11}, "alignment_and_images_included_in_r²SCAN_eV": 0.32, "reference_sites_in_r²SCAN": [{"neighbours": "4 N at 1.95 Å", "Bader_charge_e": 1.61}]}, {"line": "N 1s", "atom": "N19", "which": "of the N at and around the defect, the one with the largest initial-state shift, which is on or near a site of its own, 3.3 Å from the nearest part of the defect", "neighbours_in_r²SCAN": "4 Ga at 1.91 to 1.97 Å", "Bader_charge_in_r²SCAN_e": -1.6, "against": "the line of N in the perfect crystal", "shift_eV": {"r²SCAN": 0.65, "HSE06": 0.66, "PBEsol": 0.62}, "agreement_between_methods": "The three methods agree on the sign. They span 0.04 eV, or 6% of their mean size.", "parts_in_r²SCAN_eV": {"initial_state": 0.67, "screening": -0.02}, "alignment_and_images_included_in_r²SCAN_eV": 0.32, "reference_sites_in_r²SCAN": [{"neighbours": "4 Ga at 1.95 Å", "Bader_charge_e": -1.61}]}], "structure_in_r²SCAN": {"shape": "One F lies 0.76 Å from a 4-fold site of N, with 2 Ga at 1.93 to 1.94 Å and 1 H at 1.97 Å. One H lies between the sites, with 2 Ga at 1.65 to 1.69 Å and 1 F at 1.97 Å. Those two atoms are 1.97 Å apart.", "largest_force_eV_per_Å": 0.02, "triplet_above_the_closed_shell_at_this_structure_and_k_point_eV": 3.15, "nearest_and_most_shifted_atoms": {"columns": "atom, x, y and z (Å from the defect's middle), Bader charge (e), and initial-state shift (eV; F 1s, Ga 2p and N 1s) from its own site in the perfect crystal, or for one of the defect's own atoms from its reference", "rows": ["F1 -0.637 0.490 -0.572 -0.82 -1.57", "H2 0.637 -0.490 0.573 -0.44 –", "Ga3 -0.115 -1.954 0.618 +1.52 +0.77", "Ga4 1.535 0.946 0.603 +1.56 +0.84", "Ga5 -2.066 1.125 0.551 +1.66 +0.90", "Ga6 -0.270 0.080 -2.433 +1.68 +0.86", "N7 -0.226 -1.843 2.537 -1.60 +0.33", "N8 1.431 -2.794 -0.146 -1.60 +0.30", "N9 1.396 0.980 2.521 -1.60 +0.38", "N10 3.038 0.024 -0.148 -1.60 +0.36", "N11 -1.884 1.001 -2.825 -1.60 +0.32", "Ga12 2.986 -1.816 0.506 +1.63 +0.31", "Ga13 -0.203 0.025 3.094 +1.63 +0.44", "N14 -1.860 2.874 -0.146 -1.60 +0.39", "N15 -3.455 0.050 -0.154 -1.61 +0.49", "N16 1.384 0.958 -2.746 -1.61 +0.51", "N17 1.362 2.733 -0.114 -1.59 +0.57", "N18 -0.212 -1.794 -2.733 -1.61 +0.57", "N19 -1.800 0.954 2.433 -1.60 +0.67", "N20 -1.758 -2.657 -0.121 -1.60 +0.62"]}, "references": {"F_N(+2)": "One F lies on a 4-fold site of N, with 4 Ga at 2.19 to 2.28 Å."}, "primitive_cell_Å": ["3.1839 0.0000 0.0000", "-1.5920 2.7574 0.0000", "0.0000 0.0000 5.1846"], "supercell_matrix": [[3, -1, 1], [-2, -3, 2], [1, -2, -2]], "nearest_image_Å": 12.6}, "run_times": ["r²SCAN relaxation in VASP, with core levels and a triplet's single point, 2 runs (156 to 157 atoms): 866 to 1,129 s each on 16 vCPUs (AMD EPYC).", "r²SCAN relaxation of the perfect cell in VASP, with core levels (156 atoms): 701 s on 16 vCPUs (AMD EPYC).", "r²SCAN single point in VASP, and its Bader charges in critic2, 3 runs (156 to 157 atoms): 605 to 791 s each on 16 vCPUs (AMD EPYC).", "r²SCAN single points without a core hole and with each, in VASP, from a semilocal warm-up, 4 runs (156 to 157 atoms): 970 to 3,095 s each on 16 vCPUs (AMD EPYC).", "HSE06 single point without a core hole, in VASP, from a semilocal warm-up, 3 runs (156 to 157 atoms): 3,015 to 3,532 s each on 16 vCPUs (AMD EPYC).", "HSE06 single point with a core hole, in VASP, from a semilocal warm-up, 6 runs (156 to 157 atoms): 1,786 to 4,503 s each on 16 vCPUs (AMD EPYC, Intel Xeon).", "PBEsol single points without a core hole and with each, in VASP, from a semilocal warm-up, 4 runs (156 to 157 atoms): 486 to 1,135 s each on 16 vCPUs (AMD EPYC, Intel Xeon).", "PBEsol single point without a core hole, in VASP, from a semilocal warm-up (156 atoms): 181 s on 16 vCPUs (Intel Xeon)."]}